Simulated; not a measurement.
{"formula": "KVOF4", "space_group": "P2_1/c", "property": "phonon spectrum", "method": {"name": "harmonic phonons by finite displacements in r²SCAN", "program": "The DFT code for the forces and phonopy 4.13 for the interpolation, with our own scripts for the force constants and sums", "known_error": "In our tests of r²SCAN on insulators without moments, the highest optical frequency at Γ, without any longitudinal shift, was typically 1.3% from the measured one (91 crystals) and the entropy at 298 K 1.2% (62), with nine in ten within about 6 and 4%, but one soft polar mode was 30% too low."}, "notes": ["The force constants are from frozen waves at 8 distinct wavevectors, on a superlattice that is at least 10 Å across.", "The LO–TO splitting is from Born charges and ε∞ found by perturbation theory with r²SCAN.", "The optical frequencies at Γ are without the shift of the longitudinal modes.", "The sums over the modes are given whether or not the crystal survives to each temperature, and leave out anharmonicity and thermal expansion.", "An instability between the calculated wavevectors could be missed, as could a weak one to a uniform strain.", "The Debye temperature is that of a Debye spectrum with the same mean frequency, and can lie far from the usual one, which rests on the sound waves.", "The dispersion's lines are in the reciprocal axes of the conventional cell, and run from Γ up to the wave that doubles the primitive cell. A point with * is interpolated, which is least sure for the lowest branches, and can make a real mode imaginary. At ζ = 0 the longitudinal modes have their shift for that direction.", "Wavevectors q are in the reciprocal axes of the conventional cell.", "The remaining notes are on the crystal's structure and ground state.", "In a chromate or an alkali metal's vanadate, the gap in r²SCAN can be too wide, as four were by 15 to 23% in our tests."], "values": {"has_imaginary_modes": false, "highest_frequency_cm-1": 1100, "optical_frequencies_at_gamma_cm-1": [30, 41, 46, 57, 59, 62, 69, 74, 76, 80, 88, 88, 92, 96, 97, 103, 109, 112, 112, 122, 122, 123, 126, 126, 128, 131, 131, 143, 145, 165, 166, 171, 175, 188, 193, 195, 195, 248, 248, 249, 250, 257, 258, 284, 286, 288, 288, 317, 324, 337, 338, 341, 344, 345, 347, 348, 348, 350, 350, 352, 353, 488, 489, 496, 496, 598, 599, 612, 621, 629, 633, 633, 634, 638, 660, 660, 681, 1064, 1068, 1069, 1074], "highest_longitudinal_frequency_at_gamma_cm-1": 1100, "frequencies_at_zone_boundary_cm-1": {"q = (0, 1/2, 0)": [17, 17, 25, 25, 48, 48, 53, 53, 64, 64, 77, 77, 86, 86, 88, 88, 101, 101, 103, 103, 112, 112, 122, 122, 124, 124, 130, 130, 135, 135, 142, 142, 166, 166, 178, 178, 191, 191, 196, 196, 248, 248, 250, 250, 258, 258, 284, 284, 288, 288, 324, 324, 338, 338, 343, 343, 346, 346, 348, 348, 350, 350, 352, 352, 488, 488, 497, 497, 603, 603, 626, 626, 630, 630, 636, 636, 660, 660, 683, 683, 1068, 1068, 1075, 1075], "q = (1/2, 0, 0)": [41, 45, 48, 49, 55, 61, 64, 68, 70, 72, 74, 77, 78, 84, 91, 92, 94, 95, 98, 104, 104, 108, 110, 113, 119, 120, 122, 128, 136, 137, 146, 156, 160, 160, 171, 174, 192, 197, 202, 205, 249, 249, 249, 251, 264, 265, 284, 284, 287, 288, 318, 319, 329, 335, 340, 346, 347, 347, 348, 350, 350, 351, 352, 354, 486, 487, 490, 490, 587, 599, 604, 615, 633, 634, 634, 635, 666, 673, 721, 723, 1062, 1067, 1068, 1073], "q = (1/2, 1/2, 0)": [42, 42, 47, 47, 53, 53, 66, 66, 75, 75, 78, 78, 83, 83, 87, 87, 96, 96, 100, 100, 108, 108, 111, 111, 115, 115, 133, 133, 135, 135, 147, 147, 161, 161, 172, 172, 194, 194, 205, 205, 249, 249, 250, 250, 264, 264, 284, 284, 288, 288, 318, 318, 331, 331, 345, 345, 347, 347, 349, 349, 351, 351, 352, 352, 487, 487, 490, 490, 591, 591, 612, 612, 634, 634, 635, 635, 668, 668, 723, 723, 1064, 1064, 1071, 1071], "q = (1/2, 0, 1/2)": [43, 43, 49, 49, 64, 64, 70, 70, 77, 77, 85, 85, 92, 92, 93, 93, 102, 102, 107, 107, 114, 114, 122, 122, 125, 125, 132, 132, 142, 142, 147, 147, 157, 157, 161, 161, 195, 195, 202, 202, 251, 251, 254, 254, 279, 279, 281, 281, 300, 300, 303, 303, 330, 330, 342, 342, 342, 342, 344, 344, 347, 347, 351, 351, 486, 486, 491, 491, 593, 593, 598, 598, 640, 640, 645, 645, 680, 680, 685, 685, 1073, 1073, 1075, 1075], "q = (1/2, 1/2, 1/2)": [45, 45, 46, 46, 62, 62, 74, 74, 74, 74, 83, 83, 92, 92, 94, 94, 103, 103, 107, 107, 114, 114, 120, 120, 126, 126, 131, 131, 144, 144, 146, 146, 157, 157, 162, 162, 197, 197, 201, 201, 252, 252, 253, 253, 278, 278, 282, 282, 300, 300, 302, 302, 330, 330, 341, 341, 343, 343, 344, 344, 347, 347, 351, 351, 488, 488, 489, 489, 593, 593, 598, 598, 640, 640, 645, 645, 679, 679, 685, 685, 1073, 1073, 1075, 1075], "q = (0, 1/2, 1/2)": [47, 47, 52, 52, 62, 62, 69, 69, 87, 87, 88, 88, 98, 98, 98, 98, 108, 108, 114, 114, 121, 121, 123, 123, 130, 130, 134, 134, 142, 142, 143, 143, 163, 163, 164, 164, 193, 193, 193, 193, 253, 253, 255, 255, 284, 284, 284, 284, 296, 296, 304, 304, 332, 332, 340, 340, 342, 342, 345, 345, 348, 348, 350, 350, 493, 493, 498, 498, 598, 598, 601, 601, 638, 638, 639, 639, 654, 654, 663, 663, 1071, 1071, 1085, 1085], "q = (0, 0, 1/2)": [48, 48, 53, 53, 56, 56, 74, 74, 84, 84, 91, 91, 95, 95, 102, 102, 106, 106, 115, 115, 119, 119, 123, 123, 126, 126, 137, 137, 142, 142, 146, 146, 160, 160, 167, 167, 191, 191, 195, 195, 252, 252, 256, 256, 283, 283, 285, 285, 297, 297, 304, 304, 332, 332, 340, 340, 342, 342, 345, 345, 348, 348, 350, 350, 493, 493, 499, 499, 596, 596, 603, 603, 634, 634, 646, 646, 650, 650, 664, 664, 1071, 1071, 1085, 1085]}, "dispersion_cm-1": {"(ζ, 0, 0)": {"ζ = 0": [0, 0, 0, 30, 41, 46, 59, 60, 62, 69, 74, 76, 80, 88, 91, 92, 96, 97, 103, 109, 112, 114, 122, 123, 123, 126, 126, 127, 131, 142, 145, 165, 166, 166, 171, 175, 188, 193, 195, 195, 248, 248, 249, 250, 257, 260, 284, 288, 288, 289, 317, 324, 338, 338, 341, 344, 346, 347, 348, 348, 350, 352, 353, 353, 488, 489, 495, 496, 598, 599, 615, 621, 629, 633, 634, 638, 638, 660, 681, 736, 1064, 1068, 1069, 1077], "ζ = 1/4*": [28, 28, 38, 41, 51, 53, 57, 60, 63, 74, 76, 79, 80, 84, 86, 92, 93, 100, 101, 103, 106, 114, 117, 118, 121, 124, 125, 126, 131, 142, 146, 161, 162, 164, 171, 175, 190, 195, 198, 201, 248, 249, 250, 251, 260, 262, 285, 285, 287, 289, 318, 321, 333, 336, 341, 345, 346, 347, 348, 350, 351, 352, 352, 352, 487, 490, 491, 492, 591, 601, 604, 621, 631, 634, 635, 636, 651, 674, 694, 733, 1063, 1067, 1068, 1074], "ζ = 1/2": [41, 45, 48, 49, 55, 61, 64, 68, 70, 72, 74, 77, 78, 84, 91, 92, 94, 95, 98, 104, 104, 108, 110, 113, 119, 120, 122, 128, 136, 137, 146, 156, 160, 160, 171, 174, 192, 197, 202, 205, 249, 249, 249, 251, 264, 265, 284, 284, 287, 288, 318, 319, 329, 335, 340, 346, 347, 347, 348, 350, 350, 351, 352, 354, 486, 487, 490, 490, 587, 599, 604, 615, 633, 634, 634, 635, 666, 673, 721, 723, 1062, 1067, 1068, 1073]}, "(0, ζ, 0)": {"ζ = 0": [0, 0, 0, 30, 41, 56, 57, 59, 62, 69, 74, 76, 84, 88, 88, 92, 96, 97, 103, 109, 112, 112, 122, 123, 124, 126, 127, 131, 131, 138, 143, 145, 165, 166, 171, 186, 188, 193, 195, 197, 248, 248, 249, 252, 257, 258, 284, 286, 288, 288, 324, 325, 337, 341, 342, 344, 345, 348, 348, 348, 350, 351, 352, 353, 488, 489, 496, 497, 598, 612, 621, 628, 629, 633, 633, 637, 660, 660, 681, 685, 1068, 1069, 1074, 1076], "ζ = 1/4*": [9, 13, 18, 31, 37, 53, 55, 62, 63, 65, 75, 76, 85, 88, 88, 89, 98, 99, 103, 108, 112, 113, 121, 123, 124, 125, 129, 131, 132, 137, 143, 144, 166, 166, 173, 183, 189, 193, 196, 197, 248, 248, 249, 252, 257, 258, 284, 285, 288, 288, 324, 325, 337, 340, 343, 344, 345, 348, 348, 348, 350, 350, 352, 353, 488, 489, 497, 497, 599, 608, 624, 628, 629, 631, 635, 637, 660, 660, 682, 685, 1068, 1069, 1074, 1076], "ζ = 1/2": [17, 17, 25, 25, 48, 48, 53, 53, 64, 64, 77, 77, 86, 86, 88, 88, 101, 101, 103, 103, 112, 112, 122, 122, 124, 124, 130, 130, 135, 135, 142, 142, 166, 166, 178, 178, 191, 191, 196, 196, 248, 248, 250, 250, 258, 258, 284, 284, 288, 288, 324, 324, 338, 338, 343, 343, 346, 346, 348, 348, 350, 350, 352, 352, 488, 488, 497, 497, 603, 603, 626, 626, 630, 630, 636, 636, 660, 660, 683, 683, 1068, 1068, 1075, 1075]}, "(0, 0, ζ)": {"ζ = 0": [0, 0, 0, 30, 41, 46, 57, 59, 62, 69, 74, 76, 80, 88, 92, 92, 96, 97, 103, 112, 112, 119, 122, 122, 123, 126, 126, 127, 131, 139, 145, 163, 165, 166, 171, 175, 188, 195, 195, 195, 248, 248, 249, 250, 257, 274, 284, 288, 288, 292, 317, 324, 337, 338, 341, 344, 345, 347, 348, 348, 350, 351, 352, 353, 489, 490, 495, 496, 598, 599, 617, 621, 629, 633, 634, 638, 659, 660, 681, 686, 1064, 1068, 1069, 1096], "ζ = 1/4*": [25, 27, 47, 53, 57, 60, 62, 66, 67, 78, 81, 86, 90, 93, 94, 97, 101, 104, 107, 109, 113, 116, 117, 124, 126, 126, 130, 135, 137, 141, 149, 157, 157, 160, 167, 174, 190, 192, 196, 196, 248, 250, 252, 254, 270, 279, 285, 287, 288, 297, 311, 318, 334, 335, 340, 342, 344, 345, 345, 347, 349, 350, 350, 352, 490, 493, 495, 499, 597, 599, 611, 613, 632, 633, 639, 640, 654, 658, 667, 676, 1067, 1070, 1076, 1092], "ζ = 1/2": [48, 48, 53, 53, 56, 56, 74, 74, 84, 84, 91, 91, 95, 95, 102, 102, 106, 106, 115, 115, 119, 119, 123, 123, 126, 126, 137, 137, 142, 142, 146, 146, 160, 160, 167, 167, 191, 191, 195, 195, 252, 252, 256, 256, 283, 283, 285, 285, 297, 297, 304, 304, 332, 332, 340, 340, 342, 342, 345, 345, 348, 348, 350, 350, 493, 493, 499, 499, 596, 596, 603, 603, 634, 634, 646, 646, 650, 650, 664, 664, 1071, 1071, 1085, 1085]}}, "density_of_states": {"bin_width_cm-1": 100, "percent_of_modes": [20, 26, 13, 17, 5, 2, 11, 1, 0, 0, 5]}, "mean_frequency_cm-1": 308, "mean_frequency_by_element_cm-1": {"K": 109, "V": 393, "O": 440, "F": 304}, "debye_temperature_of_the_mean_frequency_K": 591, "widest_gap_cm-1": 324, "branch_groups": [{"branches": 40, "range_cm-1": [0, 205], "kinetic_energy_percent": {"F": 49, "K": 30, "V": 11}}, {"branches": 24, "range_cm-1": [247, 354], "kinetic_energy_percent": {"F": 68, "O": 21, "V": 11}}, {"branches": 4, "range_cm-1": [485, 500], "kinetic_energy_percent": {"F": 97}}, {"branches": 12, "range_cm-1": [587, 738], "kinetic_energy_percent": {"F": 69, "V": 30}}, {"branches": 4, "range_cm-1": [1062, 1100], "kinetic_energy_percent": {"O": 74, "V": 26}}], "zero_point_energy_meV_per_atom": 57.3, "vibrational_free_energy_meV_per_atom": {"50 K": 57, "100 K": 53, "200 K": 39, "298 K": 15, "600 K": -94, "1000 K": -295}, "vibrational_entropy_J_per_K_mol_atoms": {"50 K": 3.3, "100 K": 9.2, "200 K": 19.1, "298 K": 26.5, "600 K": 41.9, "1000 K": 54.1}, "isochoric_heat_capacity_J_per_K_mol_atoms": {"50 K": 5.8, "100 K": 11.3, "200 K": 17.2, "298 K": 20.1, "600 K": 23.3, "1000 K": 24.3}, "isochoric_specific_heat_at_298_K_J_per_g_K": 0.774, "mean_on_site_force_constant_N_per_m": {"K": 31, "V": 752, "O": 317, "F": 145}, "rms_displacement_along_one_axis_at_298_K_Å": {"K": 0.169, "V": 0.132, "O": 0.178, "F": 0.166}, "rms_displacement_along_one_axis_at_0_K_Å": {"K": 0.068, "V": 0.047, "O": 0.076, "F": 0.072}, "rms_displacement_by_axis_at_298_K_Å": {"K": {"a": 0.169, "b": 0.164, "c": 0.174}, "V": {"a": 0.149, "b": 0.129, "c": 0.117}, "O": {"a": 0.214, "b": 0.169, "c": 0.14}, "F": {"a": 0.175, "b": 0.163, "c": 0.161}}}, "measured": ["Measured: highest zone-centre phonon 1019 cm⁻¹ (Raman)."], "structure": {"cell": {"a": 5.516, "b": 13.474, "c": 5.453, "beta": 95.6}, "sites": [["K", "4e", 0.2284, 0.1196, 0.0134], ["V", "4e", 0.2924, 0.6452, 0.977], ["O", "4e", 0.2122, 0.5837, 0.2001], ["F", "4e", 0.0261, 0.7181, 0.8822], ["F", "4e", 0.2108, 0.5639, 0.7185], ["F", "4e", 0.396, 0.1078, 0.5322], ["F", "4e", 0.4226, 0.7434, 0.6424]], "relaxed_in": "r²SCAN", "starting_structure": "a calculated one from the Materials Project"}, "ground_state": {"method": "r²SCAN", "program": "dft", "energy_above_hull_meV_per_atom": 0, "magnetic_order": "none"}, "notes_on_the_results": {"notes": ["The zone's boundary is listed only where a wave doubles the cell. The softest mode there has 43% of its kinetic energy on F, 26% on V and 23% on K, and moves the atoms mostly along c."]}, "run_times": {"this_property": ["r²SCAN single point (28 atoms, 32 k-points): 40 s on 4 vCPUs (Intel Xeon).", "r²SCAN single point, 189 runs: from 5 s (28 atoms, 32 k-points) to 57 s (56 atoms, 16 k-points) on 16 vCPUs, summing to 72 min.", "r²SCAN DFPT permittivity and Born charges with their ground state (28 atoms, 24 k-points, further k-points of its own for the field's response): 14 s on 16 vCPUs (AMD EPYC).", "phonopy, phonon spectrum and thermal properties from given force constants (28 atoms): 25 s on 4 vCPUs (Intel Xeon).", "phonopy, phonon density of states from given force constants (28 atoms): 7 s on 4 vCPUs (Intel Xeon).", "phonopy, phonon dispersion from given force constants (28 atoms): 2 s on 4 vCPUs (Intel Xeon).", "Together these used 19 vCPU-hours."]}}